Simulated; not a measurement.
{"formula": "Ca4FeO5", "space_group": "C2/m", "property": "lattice thermal conductivity", "of": {"temperature_K": 600}, "method": {"name": "the phonons' Boltzmann equation with three-phonon, four-phonon and isotope scattering but none by spins, and wave-like tunnelling between branches, on forces from r²SCAN+U", "program": "The DFT code, phono3py 4.13 and FourPhonon 1.3, with our own scripts for the force constants", "known_error": "In our tests near 300 K, some in PBEsol, crystals that were too anharmonic for this method or had imaginary modes came out at 0.3 to 4 times the measured value."}, "notes": ["The crystal is taken as perfectly ordered, and any mixing of its elements on one kind of site, as in a solid solution, would usually lower the conductivity, and greatly if their masses differ widely.", "An element's sites are numbered in the order in which the structure lists them.", "Wavevectors q are in the reciprocal axes of the conventional cell.", "The remaining notes are on the crystal's structure and ground state.", "In our tests on oxides, the gap in r²SCAN with a U missed measured ones by 0.5 eV on average, and was about as often too wide as too narrow.", "r²SCAN+U can choose the wrong magnetic order, or give one to a crystal that really has none.", "With a U, an order of the d orbitals can distort a crystal far more than it really does."], "caution": "Some of these results are doubtful; see the notes after them.", "values": {"conductivity_W_per_m_K": null}, "structure": {"cell": {"a": 10.411, "b": 4.744, "c": 7.349, "beta": 134.12}, "sites": [["Ca", "4i", 0.2062, 0, 0.6062], ["Ca", "4i", 0.4005, 0, 0.1975], ["Fe", "2a", 0, 0, 0], ["O", "2b", 0, 0.5, 0], ["O", "4i", 0.0908, 0, 0.8128], ["O", "4i", 0.299, 0, 0.3966]], "relaxed_in": "r²SCAN+U (U = 2.5 eV on Fe)", "starting_structure": "a calculated one from the Alexandria database"}, "ground_state": {"method": "r²SCAN+U", "program": "dft", "energy_above_hull_meV_per_atom": 36, "magnetic_order": "antiferromagnetic"}, "notes_on_the_results": {"notes": ["The conductivity isn't settled, since at 600 K the calculated widths of its phonons are on average 9.7% of their frequencies, and we trust this perturbation theory only up to 8%. Without four-phonon scattering, whose calculated rates are unsure once they are so high, the mean width would be 5.0%. The fitted force constants give no imaginary phonon.", "The solution itself came to 3.38 W/(m K), as a mean over directions. That and the figures below may be far off, and count as no values. In our tests, crystals that were too anharmonic mostly came out at 0.4 to 0.9 times their measured conductivities, but CuI at 4 times. The force constants were fitted to the forces in 36 randomly displaced supercells, with Born charges found by perturbation theory with PBEsol+U, on the crystal as relaxed in that, with a U of 3.5 eV on Fe.", "By direction, the solution came to 3.52 W/(m K) along a, 3.84 along b and 3.50 along c, and its principal values are 2.63, 3.67 and 3.84. The lowest lies 22° from the normal to a and b.", "The forces are those of the antiferromagnetic state that was calculated, at 0 K. Its spins or orbitals then have less symmetry than the crystal, so the fit averages the force constants over their domains, and misses the harmonic forces by 1.7%. Heat that the spins carry is left out, and so is their scattering of phonons. That scattering would lower the lattice's part, above all where the spins are disordered. In our test at 300 K, MnF₂, MnO and MnTe, and NiO and Fe₂O₃ with a U, came out at 0.7 to 1.4 times their measured conductivities, but Cr₂O₃ at 3.4 times.", "The heat capacity is 3.04 MJ/(m³ K). In displacements as large as classical thermal motion's, the cubic forces are 21% of the harmonic ones. The strongest bonds set that figure, which says little of a loosely held atom. Over all the modes, most of which carry little heat, the phonons' widths are on average 9.7% of their frequencies, and would be 5.0% without four-phonon scattering. Four-phonon collisions make 24% of the scattering of those that carry the heat.", "Half of the heat is carried by phonons below 64 cm⁻¹, and nine tenths below 301, in a spectrum that reaches 585. Half is carried by free paths of over 26 nm, in modes that hold 0.23% of the heat capacity. Half is carried by phonons that are faster than 4.1 km/s, and half by those that live longer than 4.7 ps. These medians follow whichever modes still carry the heat, so more scattering can raise them.", "By frequency, in steps of 50 cm⁻¹ from zero, the shares of the heat are 42, 24, 6, 6, 8, 3, 4, 1 and 2%, with 3% above 450. By branch, counted from the lowest at each wavevector, the first 6 carry 36, 29, 7, 1, 1 and 2%, and the other 24 together 24%.", "These are the 8 modes with the largest shares of the heat on this mesh of 910 wavevectors, each with its number of equivalent wavevectors, its frequency, speed and lifetime, and their joint share: branch 2 at q = (0, 1/13, 0), ×2, 24 cm⁻¹, 4.5 km/s, 100 ps, 6.8%; branch 1 at q = (0, 1/13, 0), ×2, 22 cm⁻¹, 4.1 km/s, 120 ps, 6.8%; branch 1 at q = (1/5, 1/13, −1/7), ×4, 39 cm⁻¹, 4.4 km/s, 40 ps, 6.1%; branch 1 at q = (1/5, 0, −1/7), ×2, 32 cm⁻¹, 4.5 km/s, 51 ps, 4.8%; branch 2 at q = (1/5, 0, −1/7), ×2, 32 cm⁻¹, 4.5 km/s, 49 ps, 4.7%; branch 1 at q = (1/5, 2/13, −1/7), ×4, 55 cm⁻¹, 4.3 km/s, 21 ps, 2.4%; branch 1 at q = (1/5, 0, 0), ×2, 38 cm⁻¹, 4.2 km/s, 24 ps, 2.4%; branch 1 at q = (0, 0, 1/7), ×2, 39 cm⁻¹, 4.2 km/s, 20 ps, 2.0%. The modes nearest Γ also stand for the longer waves that the mesh misses, so their shares, and those of the lowest frequencies, depend on the mesh. The four-phonon rates are sampled at random, so the lifetime and share of a mode that is scattered mostly that way can be far off.", "It would be 38% higher without four-phonon scattering, the same with one isotope of each element, and the same by relaxation times. Tunnelling between modes gives 22% of it, or 0.76 W/(m K), which is left out of the shares of the heat above. Our own correction for the longest sound waves, which phono3py's mesh samples poorly, gives 11% of the conductivity. In grains of 100 nm, whose walls scatter every phonon, it is 2.46 W/(m K), or 73% as much. That includes 0.76 W/(m K) of tunnelling, which was calculated again with the walls' scattering added to the modes' widths. Of the heat in those grains, tunnelling aside, half is carried below 101 cm⁻¹ and nine tenths below 345, and the lowest three branches carry 58%. With tunnelling, the conductivity within such a grain is 2.58 W/(m K) along a, 2.47 along b and 2.58 along c. Tunnelling isn't calculated again for the mean values without four-phonon scattering and with one isotope of each element, but is held at 0.76 W/(m K).", "By the fitted force constants, the lowest optical mode at Γ is 109 cm⁻¹, moving the atoms mostly along b, with 63% of its kinetic energy on Fe and 33% on O (31% on O1); and the lowest mode of the waves that double the cell, at q = (1, 0, 1/2), is 102 cm⁻¹, moving the atoms mostly along b, with 84% of its kinetic energy on Fe and 13% on O (11% on O1). A mode can be low because its atoms are heavy, so these shares needn't show which atom is held most loosely.", "At 600 K its phonons are strongly damped. Heat then also shifts their frequencies, which is left out, and can change the value by a third or more.", "A separate calculation of its harmonic spectrum, by frozen waves, found no imaginary mode at its own wavevectors.", "The remaining notes are on the crystal's structure and ground state.", "The crystal's relaxation began in space group I4 with 10 atoms in the primitive cell, and didn't keep that symmetry.", "The lowest calculated mixture of competing phases rests on the fitted energy of Fe, with which that metal's compounds are usually off by 0.1 eV for each of its atoms, and seldom by over 0.3. Alloys and other metal-rich compounds of Fe are left out in r²SCAN+U, and one of them might lower the mixture."]}, "run_times": {"this_property": ["Drawing of randomly displaced supercells: 3 s on 4 vCPUs (AMD EPYC).", "r²SCAN+U single point, 40 runs (spin-polarised): from 47 s (120 atoms, 4 k-points) to 13 min (200 atoms, 2 k-points) on 16 vCPUs, summing to 2.2 h.", "PBEsol+U single point, 2 runs (40 atoms, 24 k-points, spin-polarised): 11 to 23 s each on 16 vCPUs (AMD EPYC).", "PBEsol+U search for the lowest filling of the orbitals (40 atoms, 4 k-points, spin-polarised, light settings): 94 s on 4 vCPUs (Intel Xeon).", "PBEsol+U relaxation, 2 runs (40 atoms, spin-polarised): 56 s (72 k-points, 2 steps) and 1.7 min (24 k-points, 8 steps) on 16 vCPUs (Intel Xeon).", "PBEsol+U single point with band energies, 2 runs (40 atoms, 72 k-points, spin-polarised): 31 s (bands at 20 k-points) and 45 s (bands at 46 k-points) on 16 vCPUs (AMD EPYC).", "PBEsol+U DFPT permittivity and Born charges with their ground state (40 atoms, 3×3×3 k-mesh, further k-points of its own for the field's response, spin-polarised): 4.2 min on 16 vCPUs (Intel Xeon).", "phono3py and FourPhonon, phonon Boltzmann transport with three-phonon scattering and randomly sampled four-phonon processes, after a fit of force constants to given forces (10 atoms, 910 three-phonon q-points): 6.4 min on 16 vCPUs (AMD EPYC).", "Together these used 39 vCPU-hours."]}}